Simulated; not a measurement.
{"formula": "Tl2SrO4", "space_group": "Pnma", "property": "elastic stiffness", "method": {"name": "r²SCAN, from the stresses under strains of about 1% with the atoms relaxed, at 0 K", "program": "our DFT code", "known_error": "In our tests of r²SCAN on semiconductors and insulators without moments, the bulk modulus was typically 6% from the measured one (167 crystals), and the shear modulus 4%, mostly too high (57). The strained cells have tetrahedra with Blöchl's correction."}, "notes": ["The constants are the independent ones, in Voigt's notation, with x along a and y in the plane of a and b.", "The first three moduli are a polycrystal's, as Hill's means of Reuss's and Voigt's bounds, and they give the sound speeds and the Debye temperature. The hydrostatic bulk modulus is a single crystal's, in the limit of zero pressure. The minimum conductivity is Cahill's estimate of what vibrations alone would carry in the same solid fully disordered, at high temperature, and isn't the crystal's.", "An elastically stable crystal can still have unstable vibrations.", "The values leave out spin–orbit coupling."], "caution": "The crystal's structure or ground state is in some doubt; see the notes after the results.", "structure": {"cell": {"a": 10.076, "b": 3.43, "c": 11.767}, "sites": [["Tl", "4c", 0.0769, 0.25, 0.3907], ["Tl", "4c", 0.0789, 0.25, 0.8917], ["Sr", "4c", 0.246, 0.25, 0.1514], ["O", "4c", 0.0864, 0.25, 0.5745], ["O", "4c", 0.2883, 0.25, 0.8211], ["O", "4c", 0.3748, 0.25, 0.5233], ["O", "4c", 0.4817, 0.25, 0.2795]], "relaxed_in": "r²SCAN", "starting_structure": "a measured one from the Crystallography Open Database"}, "values": {"bulk_modulus_GPa": 117, "shear_modulus_GPa": 44.6, "young_modulus_GPa": 119, "poisson_ratio": 0.33, "elastically_stable": true, "elastic_constants_GPa": {"C11": 161, "C12": 78.3, "C13": 85.7, "C22": 192, "C23": 93.7, "C33": 193, "C44": 41.4, "C55": 46.3, "C66": 40.2}, "density_g_per_cm3": 9.15, "hydrostatic_bulk_modulus_GPa": 116, "bulk_modulus_bounds_GPa": [116, 118], "shear_modulus_bounds_GPa": [44.4, 44.8], "universal_anisotropy_index": 0.06, "bulk_over_shear_modulus": 2.63, "young_moduli_along_x_y_z_GPa": [113, 135, 130], "linear_compressibilities_along_x_y_z_per_TPa": [3.76, 2.57, 2.26], "longitudinal_sound_speed_km_per_s": 4.39, "transverse_sound_speed_km_per_s": 2.21, "mean_sound_speed_km_per_s": 2.47, "debye_temperature_K": 302, "minimum_lattice_thermal_conductivity_W_per_m_K": 0.82}, "ground_state": {"method": "r²SCAN", "program": "our DFT code", "energy_above_hull_meV_per_atom": 0, "magnetic_order": "none"}, "notes_on_the_results": {"notes": ["The remaining notes are on the crystal's structure and ground state.", "Only estimates put some other structures of this formula higher, so one may still be lower. They rest partly on a stored DFT result in ABINIT's r²SCAN, shifted by a fit to the scale of our DFT code's r²SCAN, and partly on a structure that a learned potential relaxed, and DFT didn't.", "In r²SCAN, a gap as narrow as this crystal's is often half the real one, or less."]}, "run_times": {"this_property": ["Our DFT code, r²SCAN relaxation in a fixed cell for the elastic constants, 6 runs (28 atoms, 840 k-points): from 96 s (4 steps) to 2.0 min (5 steps) on 16 vCPUs (AMD EPYC), summing to 10 min."]}}